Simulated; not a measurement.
{"formula": "LaEu2Pt3Pb3", "space_group": "Amm2", "property": "Mössbauer parameters", "of": {"nucleus": "151Eu"}, "method": {"name": "r²SCAN", "program": "dft", "known_error": "In our tests its isomer shifts missed 26 measured ones by 1.3 mm/s on average, of a range of 14."}, "notes": ["The parameters are for atoms at rest. Velocities are for the γ ray of 21.54 keV. The coupling is eQVzz, for the ground level's tabulated quadrupole moment Q of +903 mb (Stone, IAEA, INDC(NDS)-0833, 2021).", "The isomer shift is against EuF₃, from the density at the nucleus by a straight line that is fitted to the measured shifts of 26 sites. It spreads the shifts of Eu(II) about half as widely again as they are measured. For Eu(III) it has held only in oxides and a fluoride. Beside Cl and Br, r²SCAN left that ion partly divalent, and its shift 4 mm/s too low. We haven't compared this nucleus's calculated couplings with measured ones.", "Spin–orbit coupling is left out, which can move the gradients at and beside Eu, Pt and Pb. In our tests it moved some heavy elements' by next to nothing, and Bi's in Bi₂Se₃ by over half.", "The gradients are those of the magnetic state, whose order, uneven filling of the orbitals or slight distortion can give a site a gradient or an asymmetry that the structure's symmetry forbids.", "In a metal, Eu that is really trivalent or of intermediate valence can come out too nearly divalent, with a shift that is several mm/s too low.", "The remaining notes are on the crystal's structure and ground state.", "r²SCAN puts Eu's filled 4f levels too high, which narrows the gap of a compound of divalent Eu or closes it, and its volume can be 5% too small.", "r²SCAN can choose the wrong magnetic order in a metal."], "values": {"sites": {"Eu": {"isomer_shift_mm_per_s": -7.8, "quadrupole_coupling_mm_per_s": 4.06, "Vzz_1e21_V_per_m2": 3.23, "asymmetry": 0.57, "Vzz_axis": "towards a neighbouring Pt"}}}, "structure": {"cell": {"a": 4.155, "b": 13.52, "c": 7.864}, "sites": [["La", "2a", 0, 0, 0], ["Eu", "4d", 0, 0.2045, 0.3827], ["Pt", "2a", 0, 0, 0.5952], ["Pt", "4e", 0.5, 0.1615, 0.082], ["Pb", "2b", 0.5, 0, 0.3376], ["Pb", "4e", 0.5, 0.1316, 0.7119]], "relaxed_in": "r²SCAN", "starting_structure": "a calculated one from the Open Quantum Materials Database"}, "ground_state": {"method": "r²SCAN", "program": "dft", "energy_above_hull_meV_per_atom": 0, "magnetic_order": "antiferromagnetic"}, "notes_on_the_results": {"notes": ["No hyperfine field is given, since in our tests at Eu and Gd its contact part was 3 to 8 times the whole measured field."]}, "run_times": {"this_property": ["r²SCAN single point with electric field gradients, 2 runs (18 atoms, spin-polarised): 2.4 min (210 k-points) and 3.4 min (416 k-points) on 16 vCPUs (Intel Xeon)."]}}